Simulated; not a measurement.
{"formula": "BaPb2(BO3)2", "space_group": "P-3", "property": "band gap", "method": {"name": "HSE06, without phonons or spin–orbit coupling, but for the values that name the coupling", "program": "dft", "known_error": "In our tests on crystals other than halides to which it gave 4 to 6 eV, HSE06 missed 14 measured band gaps by 0.4 eV on average, nearly always too narrow, and 28 edges of absorption by as much, either way."}, "notes": ["HSE06's band edges were sought on its k-mesh, at points where the ground state's bands lie at or near their edges, and where its own levels pointed to a narrower gap. So a place that symmetry doesn't fix is usually taken from those bands, and is only rough.", "The change that spin–orbit coupling makes to the gap is from HSE06 made self-consistent with it.", "Coordinates of k are in the reciprocal axes of the conventional cell."], "structure": {"cell": {"a": 5.176, "c": 8.523}, "sites": [["Ba", "1a", 0, 0, 0], ["Pb", "2d", "1/3", "2/3", 0.349], ["B", "2d", "1/3", "2/3", 0.7925], ["O", "6g", 0.0517, 0.4194, 0.7964]], "relaxed_in": "r²SCAN+rVV10", "starting_structure": "a calculated one from the Alexandria database"}, "values": {"band_gap_eV": 4.26, "gap_type": "indirect", "valence_top_at": "near k = (0.32, −0.3, 0.44)", "conduction_bottom_at": "M", "least_direct_gap_eV": 4.43, "least_direct_gap_at": "L", "band_gap_with_spin_orbit_eV": 4.22, "least_direct_gap_with_spin_orbit_eV": 4.39}, "ground_state": {"method": "r²SCAN+rVV10", "program": "dft", "energy_above_hull_meV_per_atom": 44, "band_gap_eV": 3.43, "band_gap_with_spin_orbit_eV": 3.4, "magnetic_order": "none"}, "run_times": {"this_property": ["HSE06 single point with band energies, 2 runs (11 atoms): 8 s (36 k-points, bands at 5 k-points) and 12 s (32 k-points, bands at 1 k-point) on 16 vCPUs.", "HSE06+SOC single point with band energies (11 atoms, 32 k-points, bands at 1 k-point): 44 s on 16 vCPUs (AMD EPYC).", "Together these used 17 vCPU-minutes."]}}